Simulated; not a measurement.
{"formula": "MgAg4Au", "space_group": "C2/m", "property": "plasma frequency and Fermi velocity", "method": {"name": "r²SCAN", "program": "The DFT code and BoltzTraP2 26.3.1", "known_error": "In our tests on 28 metals, its plasma frequencies missed the measured ones by 13% in the median and were mostly too high, most of all in the magnets Fe and FeSn, at 1.7 and 2.6 times the measured."}, "notes": ["BoltzTraP2 interpolated the bands from 4016 irreducible k-points. The sums over the Fermi surface are at 300 K, without spin–orbit coupling. The plasma frequency is Drude's, unscreened. All electrons are taken to have one mean free path λ, which isn't calculated. Correlations that make electrons heavier are left out."], "structure": {"cell": {"a": 9.196, "b": 4.147, "c": 5.752, "beta": 108.12}, "sites": [["Mg", "2a", 0, 0, 0], ["Ag", "4i", 0.3344, 0, 0.1668], ["Ag", "4i", 0.3331, 0, 0.6685], ["Au", "2c", 0, 0, 0.5]], "relaxed_in": "r²SCAN", "starting_structure": "a calculated one from the Alexandria database"}, "values": {"plasma_frequency_eV": 7.92, "rms_fermi_velocity_1e5_m_per_s": 12.4, "resistivity_times_mean_free_path_1e-16_ohm_m2": 10.1, "lowest_plasma_frequency_eV": 7.34, "highest_plasma_frequency_eV": 8.33, "resistivity_times_mean_free_path_along_best_axis_1e-16_ohm_m2": 9.21, "resistivity_times_mean_free_path_along_worst_axis_1e-16_ohm_m2": 11.4}, "ground_state": {"method": "r²SCAN", "program": "dft", "energy_above_hull_meV_per_atom": 58, "magnetic_order": "none"}, "notes_on_the_results": {"notes": ["The plasma frequency is 8.33 eV at 3° from a, 8.05 along b and 7.34 at 3° from the normal to the ab plane, with a root mean square of 7.92. On their own k-mesh, these sums have 0.27 states per eV and atom at the Fermi level.", "The resistivity times λ is 9.21 × 10⁻¹⁶ Ω m² at 2° from a, 9.95 along b and 11.4 at 2° from the normal to the ab plane, with a harmonic mean of 10.1."]}, "run_times": {"this_property": ["r²SCAN single point with band energies, 11 runs (6 atoms, 450 k-points): from 10 s (bands at 224 k-points) to 17 s (bands at 1,004 k-points) on 16 vCPUs (AMD EPYC), summing to 2.3 min.", "BoltzTraP2, band interpolation and Boltzmann transport, 3 runs (6 atoms): from 8 s (4 bands, 224 irreducible k-points) to 18 s (5 bands, 1,593 irreducible k-points) on 4 vCPUs (AMD EPYC), summing to 37 s.", "BoltzTraP2, band interpolation and Boltzmann transport (6 atoms, 4 bands, 4,016 irreducible k-points): 38 s on 32 vCPUs (AMD EPYC).", "Together these used 60 vCPU-minutes."]}}